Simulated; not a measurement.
{"material": "amorphous Si₆₀Zn₄₀ oxide", "family": "silicate glasses and oxynitrides", "design": {"base": "Zn", "second": "Si", "second_percent": 60, "third": null, "third_percent": 0, "fourth": null, "fourth_percent": 0, "nitrogen": 0}, "nominal_atomic_percent": {"O": 61.54, "Si": 23.08, "Zn": 15.38}, "method": "One cell of this glass, which learned potentials quenched from the melt and DFT then relaxed. One cell's values scatter about the glass's. Springs kept the hot anions from pairing. So fast a quench leaves more disorder than a real glass has, and the composition may really crystallise or unmix. VASP then calculated the cells in r²SCAN+rVV10 at one k-point, without spin. A cell counts as relaxed if no force is over 0.15 eV/Å. A learned potential proposes how the ions follow a strain or a field, and directions in which it slides are pinned. That can leave one cell's modulus a fifth too high. The moduli are Voigt's averages, an upper bound. Neighbours are counted within 1.32 times the cation's usual distance to its three nearest anions, and their means are over the cations. The mean bond length averages each kind of bond's median. The formation energy is from the elements' crystals and molecules, whose runs had their own cutoff and k-meshes, with no correction. The electrons' responses are plain r²SCAN's. The spectrum is of independent electrons on a finer mesh, with the empty bands raised by HSE06's shift. Tauc's line is fitted where α is 30,000 to 200,000 per cm, and no gap is given where it ends well below the cells' lowest transitions. The index is at 633 nm, from ε∞ in a finite field, with that spectrum's dispersion.", "check_against_measurements": {"summary": "Against measurements on dense films and bulk glasses of oxides and oxynitrides, this method's mean error, and its root-mean-square error in a change, were: density 1% low and 5% (45 cases); Young's modulus 18% low and 21% (29 cases); index 1% high and 3% (34 cases); dielectric constant κ 3% low and 37% (76 cases); Tauc gap 13% low and 23% (31 cases, and 1 with no value). Over amorphous materials of all sorts, they were 1% high and 2% for 50 bond lengths, and 1% high and 13% for 53 coordination numbers. No formation energy or thermal conductivity was compared.", "properties": {"density": {"bar": "met", "least_change_taken_as_resolved": "12%"}, "Young's modulus": {"bar": "missed, with an error in a change of 21% (23% among films), against a bar of 11% and 64% for predicting no change", "least_change_taken_as_resolved": "26%"}, "refractive index": {"bar": "missed, with an error in a change of 4.1% among films, against a bar of 3.5% and 19% for predicting no change", "least_change_taken_as_resolved": "7%"}, "dielectric constant κ": {"bar": "missed, with an error in a change of 37% (45% among films), against a bar of 15% and 90% for predicting no change", "least_change_taken_as_resolved": "57%"}, "Tauc gap": {"bar": "missed, with an error in a change of 23%, against a bar of 9% and 39% for predicting no change", "least_change_taken_as_resolved": "26%"}, "mean bond length": {"bar": "missed, with an error in a change of 2.7% among films, against a bar of 2% and 22% for predicting no change", "least_change_taken_as_resolved": "4%"}, "mean coordination number": {"bar": "missed, with an error in a change of 13% (15% among films), against a bar of 10% and 69% for predicting no change", "least_change_taken_as_resolved": "17%"}}}, "atoms_in_the_cell": {"O": 61, "Si": 23, "Zn": 15}, "density_g_per_cm3": 3.151, "youngs_modulus_gpa": 72.193, "mean_coordination": 4.053, "mean_bond_length_angstrom": 1.766, "formation_energy_ev_per_atom": -2.535, "static_dielectric_constant": 5.88, "refractive_index": 1.591, "bulk_modulus_gpa": 51.69, "shear_modulus_gpa": 28.485, "electronic_dielectric_constant": 2.492, "hse06_gap_between_levels_at_gamma_ev": 4.798, "failures": [], "structure_from_the_learned_potential": {"cubic_cell_side_angstrom": 11.154, "positions_angstrom": {"O": [[9.094, 6.261, 10.432], [9.919, 5.667, 4.763], [3.716, 5.432, 2.757], [0.086, 2.97, 8.474], [1.762, 3.87, 10.287], [4.261, 9.616, 7.337], [8.095, 6.264, 6.526], [7.098, 10.623, 10.99], [10.825, 1.141, 6.41], [2.508, 10.351, 10.596], [9.364, 9.442, 5.416], [5.188, 1.228, 10.738], [2.702, 7.246, 7.127], [2.167, 1.129, 1.241], [0.969, 1.302, 10.139], [7.538, 5.108, 3.87], [0.219, 8.626, 9.811], [8.852, 1.935, 7.947], [2.987, 7.823, 9.783], [7.043, 1.366, 1.669], [10.393, 8.329, 3.215], [6.04, 4.753, 1.762], [8.559, 4.155, 1.576], [7.016, 3.247, 6.655], [0.586, 9.188, 7.269], [8.492, 4.368, 8.754], [8.457, 1.55, 4.151], [4.837, 8.719, 3.351], [2.553, 1.635, 3.773], [10.575, 3.27, 3.713], [7.069, 7.988, 10.736], [3.997, 4.8, 0.155], [0.161, 10.523, 0.542], [10.135, 3.614, 6.296], [6.715, 9.407, 8.534], [1.756, 7.344, 3.555], [6.021, 0.206, 4.991], [4.924, 9.468, 10.3], [4.006, 2.973, 9.319], [9.43, 8.614, 0.493], [0.777, 8.065, 1.148], [10.543, 3.288, 11.094], [8.116, 7.506, 4.288], [5.096, 7.313, 8.237], [7.903, 9.7, 3.218], [9.316, 8.287, 8.248], [2.806, 10.328, 3.023], [6.395, 8.536, 6.194], [3.579, 8.684, 1.167], [5.148, 10.838, 1.725], [1.619, 3.56, 2.171], [7.924, 6.683, 1.634], [3.312, 5.402, 8.83], [6.67, 2.719, 9.3], [5.154, 1.063, 7.933], [1.141, 4.786, 5.21], [0.102, 5.829, 2.358], [0.002, 6.607, 7.932], [0.515, 11.089, 4.208], [4.104, 2.902, 2.017], [2.745, 10.855, 5.626]], "Si": [[1.454, 0.246, 0.089], [4.452, 4.463, 1.675], [3.536, 6.954, 8.5], [10.927, 8.198, 8.308], [3.293, 4.243, 9.959], [6.13, 0.501, 0.654], [8.42, 7.368, 0.22], [2.13, 0.109, 4.184], [3.447, 9.052, 10.716], [10.74, 4.297, 4.966], [8.36, 6.053, 4.964], [5.241, 1.928, 9.245], [6.521, 9.372, 10.143], [2.597, 2.3, 2.282], [0.54, 2.854, 10.016], [4.12, 9.752, 2.314], [0.431, 7.393, 2.593], [7.692, 3.116, 8.1], [9.039, 8.805, 3.95], [10.982, 8.96, 0.188], [5.571, 8.729, 7.565], [7.5, 5.25, 2.233], [10.29, 2.348, 7.32]], "Zn": [[10.923, 10.401, 6.008], [8.973, 4.346, 10.639], [10.412, 1.422, 4.425], [6.277, 9.318, 4.486], [1.819, 5.147, 3.355], [7.038, 1.712, 5.659], [2.464, 9.23, 6.788], [7.169, 0.295, 3.317], [4.547, 0.2, 6.385], [10.897, 4.029, 1.752], [3.582, 7.295, 2.974], [1.281, 6.044, 6.639], [8.252, 8.362, 6.704], [8.321, 2.594, 2.591], [9.146, 6.109, 8.247]]}}, "structure_relaxed_by_dft": {"cubic_cell_side_angstrom": 11.111, "positions_angstrom": {"O": [[9.11, 6.236, 10.425], [9.878, 5.665, 4.751], [3.697, 5.411, 2.769], [0.032, 2.988, 8.436], [1.706, 3.907, 10.243], [4.245, 9.571, 7.324], [8.059, 6.246, 6.532], [7.099, 10.6, 10.939], [10.774, 1.131, 6.406], [2.528, 10.311, 10.49], [9.307, 9.447, 5.403], [5.137, 1.187, 10.689], [2.722, 7.176, 7.03], [2.227, 1.119, 1.195], [0.997, 1.314, 10.057], [7.501, 5.091, 3.868], [0.262, 8.575, 9.798], [8.755, 1.925, 7.902], [2.982, 7.789, 9.677], [7.018, 1.404, 1.651], [10.359, 8.299, 3.233], [6.019, 4.783, 1.737], [8.527, 4.161, 1.568], [6.927, 3.278, 6.638], [0.599, 9.126, 7.242], [8.428, 4.358, 8.745], [8.388, 1.567, 4.173], [4.821, 8.681, 3.336], [2.571, 1.599, 3.741], [10.486, 3.254, 3.665], [7.082, 7.959, 10.678], [3.964, 4.793, 0.151], [0.203, 10.5, 0.531], [10.027, 3.585, 6.245], [6.727, 9.381, 8.475], [1.743, 7.308, 3.631], [5.966, 0.218, 4.96], [4.937, 9.412, 10.222], [3.92, 2.923, 9.304], [9.429, 8.6, 0.519], [0.818, 8.05, 1.191], [10.473, 3.23, 11.062], [8.076, 7.491, 4.284], [5.111, 7.261, 8.184], [7.869, 9.681, 3.186], [9.3, 8.252, 8.249], [2.77, 10.249, 2.974], [6.375, 8.503, 6.153], [3.585, 8.632, 1.117], [5.149, 10.783, 1.725], [1.623, 3.521, 2.155], [7.913, 6.693, 1.655], [3.315, 5.355, 8.762], [6.592, 2.726, 9.285], [5.128, 1.067, 7.878], [1.12, 4.711, 5.193], [0.117, 5.806, 2.364], [0.029, 6.553, 7.928], [0.488, 11.045, 4.176], [4.125, 2.897, 2.014], [2.72, 10.773, 5.578]], "Si": [[1.492, 0.254, 0.044], [4.439, 4.465, 1.667], [3.544, 6.901, 8.417], [10.913, 8.146, 8.302], [3.251, 4.231, 9.919], [6.114, 0.508, 0.651], [8.424, 7.354, 0.238], [2.107, 0.081, 4.135], [3.456, 9.002, 10.627], [10.665, 4.271, 4.931], [8.313, 6.041, 4.968], [5.18, 1.909, 9.212], [6.535, 9.343, 10.089], [2.623, 2.278, 2.258], [0.515, 2.855, 9.967], [4.1, 9.69, 2.271], [0.448, 7.368, 2.626], [7.609, 3.123, 8.08], [8.997, 8.79, 3.938], [10.984, 8.929, 0.213], [5.564, 8.691, 7.53], [7.475, 5.258, 2.233], [10.201, 2.342, 7.291]], "Zn": [[10.893, 10.357, 6.008], [8.908, 4.318, 10.621], [10.339, 1.411, 4.425], [6.253, 9.305, 4.463], [1.818, 5.087, 3.361], [6.958, 1.722, 5.66], [2.466, 9.152, 6.728], [7.128, 0.317, 3.293], [4.493, 0.193, 6.35], [10.873, 4.026, 1.713], [3.58, 7.256, 3.116], [1.269, 5.979, 6.611], [8.233, 8.366, 6.708], [8.297, 2.612, 2.609], [9.109, 6.092, 8.251]]}}, "run_times": ["melt and quench on the learned potential PET-MAD-S 1.6 (with VASP's single points, to correct its pressure), 6 runs (99 to 101 atoms): 1,530 to 3,517 s each on 16 vCPUs (AMD EPYC, Intel Xeon).", "r²SCAN+rVV10 relaxation in VASP, 6 runs (99 to 101 atoms): 817 to 1,442 s each on 16 vCPUs (AMD EPYC, Intel Xeon).", "r²SCAN response to a field in VASP, 4 runs (99 to 101 atoms): 726 to 1,351 s each on 16 vCPUs (AMD EPYC, Intel Xeon).", "r²SCAN+rVV10 force constants in VASP, 4 runs (99 to 101 atoms): 968 to 1,471 s each on 16 vCPUs (AMD EPYC, Intel Xeon).", "r²SCAN+rVV10 elastic constants in VASP, 6 runs (99 to 101 atoms): 1,432 to 2,009 s each on 16 vCPUs (AMD EPYC, Intel Xeon).", "HSE06 levels in VASP, 4 runs (99 to 101 atoms): 157 to 214 s each on 16 vCPUs (AMD EPYC, Intel Xeon).", "r²SCAN optical spectrum in VASP, 4 runs (99 to 101 atoms): 769 to 1,640 s each on 16 vCPUs (AMD EPYC, Intel Xeon)."]}